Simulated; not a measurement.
{"step": "CH3C(O)2CHC(CH2)O* + O* → CH3C(O)2CHC(CH)O* + OH*", "face": "Mo(110)", "about": "Part of a network of reactions for the thermal atomic layer deposition of Mo on itself. The slab was cut from the crystal at rev-vdW-DF2's lattice (a = 3.149 Å), and is 6.7 Å thick, with its lowest 50% of atoms held. In rev-vdW-DF2's tests of this slab with Cl, CO and an adatom, a finer k-mesh than the energies' moved an energy of adsorption by up to 0.03 eV (1.5%), a wider cell (where the site was the same) by 0.02 eV (0.8%), and more held layers by 0.02 eV (0.9%), where the percentages are of those energies' mean size. ", "method": "Plane-wave PAW DFT in our DFT code. rev-vdW-DF2 made the structures and vibrations, from starts that learned potentials proposed, and r²SCAN+rVV10, optB88-vdW and RPBE are single points on those structures. optB88-vdW is close kin to rev-vdW-DF2, so their agreement shows little, and RPBE has no dispersion, so it binds large fragments too weakly. A star marks what is adsorbed. Each fragment is alone in its cell on a clean face, where a film that grows is crowded and rough. Energies are electronic, with no zero-point energy unless they say so. The slab is Mo64, with its lowest 32 atoms held, in a cell of 1.12 nm² by 25 Å, with a dipole correction. Its k-mesh is 2×2 shifted for structures and 3×3 for energies, which are extrapolated from a Gaussian smearing of 0.2 eV. Each energy had a search for lower electronic states. rev-vdW-DF2's also tested for a magnet, and the other methods have spin only where it found one. Wavenumbers are with the slab held still, so by the reduced mass the stretch of a bond to one of its atoms is too low, by up to about half where that atom is much the lighter. Reactants and products are each at their lowest found, and apart, from runs that aren't among those timed here. Atoms count as bonded within 1.22 times the sum of their covalent radii plus 0.1 Å, and hollows of different stacking aren't told apart.", "search": "The learned potential PET-MAD began 18 scans and 40 guesses with the bonds half made, and refined the lowest, which it also tried at 24 other places. Another learned potential climbed from 32 copies of the lowest tops. DFT tried 1 of the lowest paths, and a lower one may exist. Moves between sites and conformers are taken to be faster than the step. One calculator jumped between all these structures, which is the likely cause of any warning on its trajectory's energy.", "known_errors": ["Against 15 barriers of small molecules on Ru, Rh, Ir and NiAl, derived from measurements (three are those of functionals that match molecular beams, one of them RPBE), the mean absolute error was 0.41 eV (46% of the mean size) in rev-vdW-DF2, 0.50 (55%) in r²SCAN+rVV10, 0.35 (39%) in optB88-vdW and 0.16 (18%) in RPBE. On average rev-vdW-DF2 put the 7 from the gas 0.56 eV (77%) too low, the 5 splittings on the surface 0.29 eV (31%) too low and the 3 recombinations 0.28 eV (22%) too high. In rev-vdW-DF2, 29 differences between them of over 0.2 eV (0.87 on average) were 58% off, and 86% had the right sign. So rev-vdW-DF2 missed our pass mark (0.2 eV and 25%, with differences under 50% off and 85% right in sign). RPBE met it. Trends between faces are barely tested. No measured case had a halogen, a precursor or a large ligand, or was on Mo or a silicide.", "A random 162 steps were searched again on PET-MAD alone, about three times as hard and from another seed. In rev-vdW-DF2 its top was over 0.1 eV lower (about 14% of a typical barrier) in 24, and that much higher in 11. Only 10 of the lower ones were converged saddles that lead to the products, and those were at most 0.5 eV lower.", "As a test of the program alone, VASP made r²SCAN+rVV10 single points on the same structures for 1099 steps of smaller fragments without spin. Its barriers differed from our DFT code's by a mean 0.004 eV (0.6% of their mean size), and by at most 0.03."], "outcome": "The top is a saddle that was converged on DFT's forces, with a negative curvature along its mode. DFT relaxations from its two sides gave the structures before and after it. Those could stop at 0.05 eV/Å, so either may be a shelf and no true minimum.", "top_above_the_reactants_eV": {"rev-vdW-DF2": 1.52, "r²SCAN+rVV10": 1.58, "optB88-vdW": 1.59, "RPBE": 1.61, "range": "0.09 eV, 6% of their mean size (0.07 eV without RPBE)"}, "reaction_energy_eV": {"rev-vdW-DF2": 0.87, "r²SCAN+rVV10": 0.96, "optB88-vdW": 0.94, "RPBE": 0.87, "range": "0.09 eV, 10% of their mean size (0.09 eV without RPBE)", "signs": "agree"}, "rates": {"about": "By transition-state theory, at kT/h over the highest in free energy of the top and the two sides, with no tunnelling, diffusion or count of equivalent paths. Where two fragments meet, a constant is per site, and is to be multiplied by both coverages. The adsorbate's atoms vibrate harmonically on a rigid slab, with imaginary modes and those under 50 cm⁻¹ raised to that, which understates the entropy of what is loosely bound.", "°C": [200, 300, 400], "forward": {"rev-vdW-DF2_zero_point_change_to_the_top_eV": -0.13, "rev-vdW-DF2_prefactor_over_the_top_at_300_°C_per_s": "6.0e+12", "log10_rate_constant_per_s": {"rev-vdW-DF2": [-2.1, 0.5, 2.4], "r²SCAN+rVV10": [-2.8, 0.0, 1.9], "optB88-vdW": [-2.9, -0.1, 1.8], "RPBE": [-3.1, -0.3, 1.7], "range": [1.0, 0.8, 0.7], "range_without_RPBE": [0.8, 0.6, 0.6]}}, "backward": {"rev-vdW-DF2_zero_point_change_to_the_top_eV": -0.07, "rev-vdW-DF2_prefactor_over_the_top_at_300_°C_per_s": "4.2e+12", "log10_rate_constant_per_s": {"rev-vdW-DF2": [6.4, 7.5, 8.2], "r²SCAN+rVV10": [6.8, 7.8, 8.5], "optB88-vdW": [6.4, 7.5, 8.2], "RPBE": [5.5, 6.7, 7.6], "range": [1.3, 1.1, 0.9], "range_without_RPBE": [0.4, 0.3, 0.3]}}}, "in_rev-vdW-DF2": {"apart": {"CH3C(O)2CHC(CH2)O*": "C to 2 Mo; C to 1 Mo (×2); O to 2 Mo (×3)", "O*": "O to 3 Mo", "CH3C(O)2CHC(CH)O*": "C to 3 Mo; C to 2 Mo; O to 2 Mo (×3); C to 1 Mo", "OH*": "O to 3 Mo"}, "along_the_path": {"before": {"eV_against_the_top_on_the_structures_mesh": -1.27, "parting_C1–H2_Å": 1.09, "forming_H2–O15_Å": 2.22, "bonded": "C to 1 Mo (×2); O to 2 Mo (×2); C to 2 Mo; O to 3 Mo (×2)"}, "top": {"eV_against_the_top_on_the_structures_mesh": 0.0, "parting_C1–H2_Å": 1.61, "forming_H2–O15_Å": 1.13, "bonded": "C to 2 Mo; H to 1 Mo; C to 1 Mo (×2); O to 2 Mo (×3); O to 3 Mo"}, "after": {"eV_against_the_top_on_the_structures_mesh": -0.52, "parting_C1–H2_Å": 4.0, "forming_H2–O15_Å": 0.97, "bonded": "C to 2 Mo; C to 1 Mo (×2); O to 2 Mo (×3); O to 3 Mo"}}, "at_the_top": {"bonds_to_the_slab_Å": {"C1–Mo(s)": [2.28, 2.31], "H2–Mo(s)": [2.15], "C4–Mo(s)": [2.23], "O5–Mo(s)": [2.13, 2.16], "C6–Mo(s)": [2.41], "O13–Mo(s)": [2.08, 2.28], "O14–Mo(s)": [2.12, 2.15], "O15–Mo(s)": [2.08, 2.1, 2.36]}, "own_bonds_Å": {"C1–C4": 1.44, "C4–O5": 1.38, "C4–C6": 1.45, "C6–C8": 1.54, "C8–C9": 1.51, "C8–O13": 1.47, "C8–O14": 1.42}, "bader_charge_e": -3.26, "bader_charges_e": {"C1": -0.56, "C4": 0.38, "O5": -1.08, "C6": -0.25, "C8": 0.86, "C9": 0.04, "O13": -1.06, "O14": -1.07, "O15": -1.14}, "work_function_eV": {"clean": 4.84, "with_it": 4.27}, "d_band_centre_of_the_bonded_atoms_when_clean_eV": -0.21, "largest_move_of_a_slab_atom_Å": 0.18, "wavenumbers_cm-1": "930i 127 154 178 206 228 237 252 300 348 366 392 415 429 454 469 488 541 586 611 643 659 721 753 781 844 862 917 1024 1039 1076 1095 1148 1178 1214 1339 1350 1425 1427 1502 2954 3003 3028 3033 3037", "structure_Å": "C1 0.00 0.00 1.93; H2 -0.54 -1.52 1.98; H3 0.81 0.35 2.59; C4 -1.24 0.73 2.04; O5 -2.41 0.09 1.70; C6 -1.30 2.18 2.15; H7 -0.46 2.61 2.71; C8 -2.59 2.98 2.35; C9 -2.91 3.26 3.81; H10 -3.08 2.31 4.33; H11 -3.82 3.87 3.87; H12 -2.08 3.79 4.28; O13 -2.46 4.26 1.63; O14 -3.72 2.42 1.70; O15 -1.10 -2.35 1.45; Mo(s) 0.57 -1.29 0.15; Mo(s) -0.36 1.35 0.09; Mo(s) -2.35 -1.34 0.09; Mo(s) -3.29 1.14 0.07; Mo(s) -4.14 3.85 0.15; Mo(s) -1.21 3.84 0.02; Mo(s) -1.31 -3.90 0.08"}}, "run_times": ["a search for a fragment's poses with the learned potential PET-MAD (78 atoms): 693 s on 16 vCPUs (Intel Xeon).", "a search for a step's saddles with the learned potential PET-MAD (79 atoms): 844 s on 16 vCPUs (AMD EPYC).", "rev-vdW-DF2 search for a saddle and its ends in our DFT code, with the learned potential PET-MAD choosing the steps (79 atoms): 643 s on 16 vCPUs (Intel Xeon).", "rev-vdW-DF2 relaxation of a slab in our DFT code (64 atoms): 29 s on 16 vCPUs (AMD EPYC).", "rev-vdW-DF2 single point on a slab in our DFT code, with a search for lower electronic states, 3 runs (64 to 79 atoms): 20 to 345 s each on 16 vCPUs (AMD EPYC).", "r²SCAN+rVV10 single point on a slab in our DFT code, with a search for lower electronic states, 2 runs (64 to 79 atoms): 166 to 171 s each on 16 vCPUs (AMD EPYC).", "optB88-vdW single point on a slab in our DFT code, with a search for lower electronic states, 2 runs (64 to 79 atoms): 41 to 88 s each on 16 vCPUs (AMD EPYC).", "RPBE single point on a slab in our DFT code, with a search for lower electronic states, 2 runs (64 to 79 atoms): 42 to 45 s each on 16 vCPUs (AMD EPYC).", "searches for saddles and their ends with a learned potential, and not DFT (79 atoms): 24 s on one shared H100.", "rev-vdW-DF2 force constants of an adsorbate by finite differences in our DFT code, 3 runs (79 atoms): 446 to 597 s each on 16 vCPUs (AMD EPYC)."]}